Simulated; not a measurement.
{"formula": "LiUO2(AsO4)·4H2O", "space_group": "P4/n", "property": "electronic permittivity and Born charges", "method": {"name": "HSE06 perturbation theory, with the ions held, on the structure from r²SCAN+rVV10", "program": "dft", "known_error": "In our tests of HSE06 on 19 crystals without moments, the electronic permittivity was typically 2% from the measured one, and at worst 35% too low, but no tested crystal was molecular or hydrogen-bonded or had Pa or a heavier actinide."}, "notes": ["The indices and the reflectance, at normal incidence, hold well below the gap and above the vibrations, and the polarisability is by Clausius and Mossotti's relation. A single permittivity is a mean over directions, and the single index and the reflectance follow from the mean electronic permittivity. The principal indices are listed lowest first, and the birefringence is their spread.", "Tensors have x along a and y in the plane of a and b, and a Born tensor is that of the atom at its site's listed position, with a row for each direction of the field. An element's sites are numbered in the structure's order.", "The structure's stability wasn't tested in HSE06.", "The values leave out spin–orbit coupling.", "The remaining notes are on the crystal's structure and ground state.", "Where empty 5f levels set the gap, that in r²SCAN+rVV10 can be far narrower than a hybrid functional's, and we haven't tested it against measurement.", "With spin–orbit coupling a gap in r²SCAN+rVV10 is usually too narrow, so it needn't be nearer the real one than the gap without."], "structure": {"origin_choice": 2, "cell": {"a": 6.993, "c": 9.052}, "sites": [["Li", "2a", 0.25, 0.75, 0], ["U", "2c", 0.25, 0.25, 0.3889], ["H", "8g", 0.0807, 0.1087, 0.8918], ["H", "8g", 0.0717, 0.8376, 0.2229], ["As", "2b", 0.25, 0.75, 0.5], ["O", "2c", 0.25, 0.25, 0.1914], ["O", "2c", 0.25, 0.25, 0.5863], ["O", "8g", 0.0283, 0.8052, 0.1231], ["O", "8g", 0.0713, 0.6824, 0.6134]], "relaxed_in": "r²SCAN+rVV10", "starting_structure": "a measured one, of the deuterated compound, from the Crystallography Open Database"}, "values": {"electronic_permittivity": 2.5, "refractive_index": 1.58, "principal_refractive_indices": [1.547, 1.6, 1.6], "birefringence": 0.053, "reflectance_below_the_gap": 0.051, "electronic_polarisability_Å3_per_formula_unit": 17.6, "electronic_permittivity_tensor": [[2.56, 0, 0], [0, 2.56, 0], [0, 0, 2.39]], "born_charges_e": [{"site": "Li", "mean": 1.08, "tensor": [[0.98, 0.01, 0], [-0.01, 0.98, 0], [0, 0, 1.27]]}, {"site": "U", "mean": 4.85, "tensor": [[5.12, -0.37, 0], [0.37, 5.12, 0], [0, 0, 4.29]]}, {"site": "H1", "mean": 0.59, "tensor": [[0.81, -0.28, 0], [-0.27, 0.52, -0.06], [0, -0.03, 0.44]]}, {"site": "H2", "mean": 0.57, "tensor": [[0.5, 0.12, 0.35], [0.1, 0.33, 0.17], [0.29, 0.15, 0.88]]}, {"site": "As", "mean": 3.58, "tensor": [[4.06, 0.47, 0], [-0.47, 4.06, 0], [0, 0, 2.63]]}, {"site": "O1", "mean": -1.24, "tensor": [[-0.65, 0.01, 0], [-0.01, -0.65, 0], [0, 0, -2.41]]}, {"site": "O2", "mean": -1.06, "tensor": [[-0.69, 0.02, 0], [-0.02, -0.69, 0], [0, 0, -1.81]]}, {"site": "O3", "mean": -1.1, "tensor": [[-1.17, -0.05, -0.18], [-0.05, -1.0, -0.06], [-0.1, -0.04, -1.15]]}, {"site": "O4", "mean": -1.86, "tensor": [[-3.22, 0.01, 0.5], [0.1, -1.2, 0.24], [0.33, 0.18, -1.16]]}]}, "ground_state": {"method": "r²SCAN+rVV10", "program": "dft", "energy_above_hull_meV_per_atom": 0, "magnetic_order": "none"}, "run_times": {"this_property": ["HSE06 single point (42 atoms, 18 k-points): 93 s on 16 vCPUs (AMD EPYC).", "HSE06 DFPT permittivity and Born charges with their ground state (42 atoms, 18 k-points): 7.1 min on 32 vCPUs (AMD EPYC).", "Together these used 4.2 vCPU-hours."]}}